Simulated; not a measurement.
{"formula": "Hf2Fe3Ir", "space_group": "P6_3/mmc", "property": "Mössbauer parameters", "of": {"nucleus": "193Ir"}, "method": {"name": "r²SCAN", "program": "dft", "known_error": "These runs use the DFT code's usual PAW data, as the ground state did."}, "notes": ["The hyperfine field rests on the calculated magnetic order, leaves out its orbital and dipolar parts, which can be as large, and isn't given as a value. It has hardly been tested at this nucleus, and may be several times off.", "Spin–orbit coupling is left out, which can move the gradients at and beside Hf and Ir. In our tests it moved some heavy elements' by next to nothing, and Bi's in Bi₂Se₃ by over half.", "The gradients are those of the magnetic state, whose order, uneven filling of the orbitals or slight distortion can give a site a gradient or an asymmetry that the structure's symmetry forbids.", "The remaining notes are on the crystal's structure and ground state.", "r²SCAN puts the magnetic metals Cr, Fe and Co too low in energy beside many of their compounds, so one that has been made can seem unstable, most of all where that element is among its competing phases.", "r²SCAN can give a metal moments that are too large, or that the real one lacks, and can choose the wrong order."], "values": {"sites": {"Ir": {"isomer_shift_mm_per_s": 1.81, "quadrupole_splitting_mm_per_s": -0.41, "Vzz_1e21_V_per_m2": -2.69, "asymmetry": 0, "Vzz_axis": "along c", "contact_hyperfine_field_T": null}}}, "structure": {"cell": {"a": 4.951, "c": 8.391}, "sites": [["Hf", "4f", "1/3", "2/3", 0.0644], ["Fe", "6h", 0.8281, 0.6562, 0.25], ["Ir", "2a", 0, 0, 0]], "relaxed_in": "r²SCAN", "starting_structure": "a calculated one from the Alexandria database"}, "ground_state": {"method": "r²SCAN", "program": "dft", "energy_above_hull_meV_per_atom": 38, "magnetic_order": "antiferromagnetic"}, "notes_on_the_results": {"notes": ["The parameters are for atoms at rest. Velocities are for the γ ray of 73 keV. The splitting has the sign of eQVzz, for the ground level's tabulated quadrupole moment Q of +751 mb (Stone, IAEA, INDC(NDS)-0833, 2021).", "At Ir the calculation gives a contact hyperfine field of zero.", "By Löwdin's projections in the DFT code, Ir's d orbitals hold 7.98 electrons, and dxy + dx²−y² − (dxz + dyz)/2 − dz² is +0.05, with z along the axis of Vzz. These counts move charge from anions to cations, so they compare only between sites with like neighbours, and to about 0.03 electron. A positive imbalance makes Vzz more positive, but uneven p orbitals, which aren't counted, often outweigh it.", "The isomer shift is against Ir metal, from the density at the nucleus by a straight line that is fitted to the measured shifts of 7 sites. So few sites make the known error itself unsure, and five of them are complex ions, which we calculated in salts of our own choice."]}, "run_times": {"this_property": ["r²SCAN single point with electric field gradients (12 atoms, 1,352 k-points, spin-polarised): 67 s on 16 vCPUs (Intel Xeon).", "r²SCAN single point with electric field gradients on a coarser k-mesh as a check (12 atoms, 600 k-points, spin-polarised): 3.1 min on 4 vCPUs (Intel Xeon).", "r²SCAN single point (12 atoms, 600 k-points, spin-polarised): 55 s on 16 vCPUs (AMD EPYC).", "Together these used 45 vCPU-minutes."]}}